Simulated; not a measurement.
{"material": "amorphous SiO₂/largely crystalline HfO₂ with an oxide layer of 75% Dy and 25% Cs", "family": "dipole layers between amorphous silica and largely crystalline hafnia", "design": {"dopant": "Dy", "codopant": "Cs", "share": 25}, "added_cations_1e14_per_cm2": {"Cs": 1.81, "Dy": 5.44}, "method": "Learned potentials made this structure. NEP89 quenched the two films, and PET-MAD relaxed them, and then, with every mass set to 25 u, melted the middle of the stack at 5000 K, held it at 3200 K for 4.5 ps, cooled it to 1400 K in 9 ps and then to 100 K, and relaxed it. r²SCAN in our DFT code at 500 eV (PAW, Γ point, dipole correction) then relaxed it for up to 12 steps, towards 0.12 eV/Å. Atoms tagged 0 stayed where the potentials put them, and those tagged 2 moved as one body. The undoped stacks' and crystalline oxides' values were calculated beforehand in our DFT code, with the same PAW files. A threshold shift is the vacuum step of a blank, which is the same stack with a layer of HfO₂, less this stack's. The learned potential is poor for open 4f shells, so it melted Y in place of Dy, and only the DFT relaxation tells the two apart. There Dy is trivalent, with its 4f electrons held in the core, so their levels are left out of the gap.", "check_against_measurements": "This method missed its check: for six elements, differences between mean shifts were 0.32 V off, where 0.25 was allowed and predicting no change gives 0.44. That supports a large change's direction, and not its size. The other quantities are unchecked. No measured shift was compared for Cs. Measured with Dy alone, in other stacks: about −0.25 V from a 1 nm cap, of which an unknown share reached the interface (Van Elshocht et al., Journal of Vacuum Science and Technology B 27, 209, 2009).", "limits": "There is no silicon channel, gate metal or fixed charge, and the layer was put at the interface by hand. The potentials have no explicit long-range electrostatics. PET-MAD's energies favour large dipoles more than r²SCAN's do, so it probably exaggerates differences between layers. The slab's free faces can set its gap. The melt's height is fixed by an assumed volume for each oxide, which the added thickness mostly repeats.", "note": "This is one small glass. Its step scatters from glass to glass by 0.6 to 1.2 V, depending on the layer, so only the mean of many is a prediction. A state's shares are as our DFT code divides it among the atoms, and another division would give other shares.", "caution": "Some of these results are doubtful; see the notes after them.", "zero_of_the_shifts": "The blank only adds HfO₂ to HfO₂, which should shift nothing, yet its vacuum step lies 0.26 ± 0.05 V from that of the stack with no layer, for an unknown cause. So the zero of these shifts is unsure by about that much, and those from the blank were mostly more negative than the measured ones.", "threshold_shift_of_all_cells_V": {"mean": -0.76, "standard_error": 0.079, "cells": 125, "mean_from_the_stack_with_no_layer": -0.489}, "r2SCAN": {"vacuum_step_hafnia_less_silica_eV": -0.418, "slab_gap_eV": 3.975, "highest_filled_state_shares": {"O": 0.93, "Si": 0.0, "Hf": 0.07, "Cs": 0.0, "Dy": 0.0}, "lowest_empty_state_shares": {"O": 0.68, "Si": 0.22, "Hf": 0.02, "Cs": 0.04, "Dy": 0.04}, "threshold_shift_V": -1.968, "largest_force_left_eV_per_angstrom": 0.086, "dopants": {"Cs": {"effective_coordination_number": 7.22, "oxygen_bond_angstrom": 3.247, "share_of_its_oxygens_on_Si": 0.82, "share_of_its_oxygens_on_Hf": 0.24}, "Dy": {"effective_coordination_number": 5.03, "oxygen_bond_angstrom": 2.246, "share_of_its_oxygens_on_Si": 0.64, "share_of_its_oxygens_on_Hf": 0.4}}, "Si_O_Si_bridges": 40, "oxygens_on_one_Si": 15, "O_O_bonds": 0}, "structure_from_the_learned_potentials": {"cell_angstrom": [10.5, 10.5, 30.0], "elements": "O Si Si Si O O O Si O O O Si Si O Si O Si Si Si O Si O O Si O O O Si Si O O O O O Si O O Si O O Si O O O O Si O O Si O O O O Si O Si O O O Si Si O O Si O O O O O O O O Hf O O Hf O O O O Hf O O Hf Hf O Hf O O O Hf O Hf O O O O O Hf O Hf O O O Hf O O Hf O O Hf Hf O O Hf O O O O Hf Hf O O O O Hf O Hf O O Hf O O O Hf O O O Hf O Hf O O Hf Cs O Dy O O O Dy Dy Dy Dy O O O Dy O Cs O O", "tags": "111000111110010001101110010110011100010110000011001010110000011100100001212122111212211222111112212121112212111121222211221111222212112222221121111111111111111111", "positions_angstrom": [[4.046, 9.316, 11.246], [4.283, 4.816, 11.509], [6.661, 7.027, 9.332], [1.159, 3.825, 6.176], [6.919, 7.622, 6.192], [6.469, 1.469, 6.413], [10.311, 4.204, 10.124], [7.313, 4.382, 10.945], [8.508, 1.76, 13.194], [7.113, 9.944, 13.685], [6.062, 7.809, 10.642], [8.874, 3.632, 6.502], [10.361, 4.846, 8.677], [8.374, 4.359, 12.143], [3.841, 4.795, 5.98], [1.033, 4.197, 7.763], [7.846, 0.888, 7.091], [7.125, 1.293, 10.01], [4.258, 0.153, 10.091], [4.77, 3.497, 5.581], [9.461, 2.908, 16.673], [10.12, 0.956, 10.496], [2.763, 4.775, 16.12], [8.081, 8.376, 7.076], [1.217, 0.791, 8.413], [8.114, 5.463, 14.856], [1.856, 8.238, 7.594], [4.857, 7.862, 11.721], [0.503, 10.47, 9.653], [8.982, 2.022, 6.795], [10.392, 9.069, 9.045], [4.017, 4.108, 10.048], [4.023, 6.48, 11.524], [9.447, 6.478, 16.785], [2.26, 1.358, 7.31], [3.602, 4.779, 7.579], [3.718, 9.927, 8.803], [7.272, 0.802, 12.816], [2.317, 4.683, 5.388], [7.401, 2.883, 10.244], [2.562, 10.224, 11.813], [7.567, 8.204, 8.635], [1.594, 2.268, 6.161], [10.159, 4.002, 5.55], [4.715, 6.122, 5.658], [6.066, 3.047, 6.464], [1.458, 9.669, 10.807], [5.523, 1.031, 9.826], [0.318, 7.854, 8.069], [0.245, 6.421, 8.843], [5.204, 8.205, 13.237], [8.157, 9.908, 6.534], [6.472, 8.235, 15.522], [4.162, 3.597, 8.521], [7.481, 0.337, 11.256], [9.641, 5.643, 15.391], [7.372, 3.883, 5.94], [3.384, 2.216, 8.122], [7.768, 0.681, 8.676], [3.17, 9.232, 7.427], [5.41, 7.195, 6.668], [5.892, 4.594, 11.746], [7.392, 5.684, 9.918], [5.837, 9.218, 14.443], [5.585, 6.609, 8.183], [2.811, 0.039, 6.534], [3.443, 4.164, 12.688], [9.612, 7.793, 6.948], [8.996, 4.578, 7.824], [4.389, 8.449, 6.736], [5.712, 3.369, 8.036], [5.939, 1.721, 12.956], [4.221, 0.047, 24.184], [4.858, 9.409, 17.568], [5.694, 0.048, 22.799], [4.328, 3.724, 16.471], [2.929, 8.805, 24.556], [8.214, 7.046, 22.604], [1.735, 6.888, 18.701], [4.846, 10.294, 20.113], [0.431, 1.7, 18.82], [8.217, 3.547, 22.606], [9.594, 8.624, 20.635], [4.221, 3.548, 24.186], [6.805, 5.3, 23.09], [7.177, 7.116, 18.767], [2.775, 6.947, 20.301], [5.688, 7.049, 22.797], [0.122, 1.797, 24.607], [0.122, 8.799, 24.609], [5.854, 1.624, 19.484], [9.416, 5.379, 20.005], [8.367, 3.579, 20.362], [6.688, 3.55, 19.207], [1.699, 5.307, 21.005], [2.968, 0.049, 22.598], [5.369, 8.796, 24.612], [2.166, 8.84, 20.85], [9.473, 3.547, 24.187], [0.018, 1.703, 16.802], [1.555, 5.302, 23.085], [1.646, 1.698, 20.878], [2.416, 0.531, 18.397], [4.709, 7.328, 19.726], [1.558, 1.8, 23.083], [0.437, 7.051, 22.794], [10.317, 4.204, 15.951], [6.808, 1.798, 23.092], [4.142, 2.134, 20.357], [9.562, 1.951, 20.422], [5.908, 8.885, 19.153], [8.433, 7.116, 20.555], [5.693, 3.549, 22.8], [7.003, 5.387, 20.977], [1.558, 8.8, 23.082], [0.442, 0.049, 22.793], [0.12, 5.299, 24.609], [5.367, 5.299, 24.612], [7.12, 1.8, 21.021], [2.699, 3.541, 20.486], [9.471, 7.048, 24.186], [8.219, 0.042, 22.606], [5.574, 5.216, 17.328], [7.214, 0.057, 18.985], [9.399, 3.345, 18.286], [8.71, 10.454, 20.409], [2.966, 3.55, 22.602], [9.476, 0.046, 24.186], [8.18, 5.3, 24.56], [8.182, 1.8, 24.561], [2.926, 0.153, 20.4], [2.926, 5.304, 24.556], [2.505, 10.454, 13.333], [7.045, 8.733, 20.948], [6.807, 8.798, 23.09], [2.962, 7.058, 22.6], [0.441, 3.55, 22.794], [2.93, 1.801, 24.555], [4.218, 7.05, 24.185], [5.37, 1.798, 24.612], [3.886, 0.476, 16.862], [10.078, 10.459, 18.958], [8.18, 8.798, 24.562], [5.76, 5.484, 19.341], [0.046, 9.35, 16.268], [4.764, 10.323, 14.976], [0.425, 5.299, 18.322], [3.25, 1.03, 11.032], [5.216, 3.637, 14.784], [1.612, 3.481, 18.819], [7.258, 3.486, 14.059], [10.06, 2.742, 11.747], [1.734, 4.535, 14.259], [3.814, 1.918, 13.604], [3.975, 4.944, 19.873], [4.985, 1.946, 17.6], [0.205, 6.148, 14.309], [7.131, 6.57, 16.536], [1.128, 2.86, 13.173], [9.407, 7.47, 11.872], [8.073, 2.784, 15.936], [3.23, 2.022, 15.669]]}, "structure_after_r2SCAN": {"cell_angstrom": [10.5, 10.5, 30.0], "elements": "O Si Si Si O O O Si O O O Si Si O Si O Si Si Si O Si O O Si O O O Si Si O O O O O Si O O Si O O Si O O O O Si O O Si O O O O Si O Si O O O Si Si O O Si O O O O O O O O Hf O O Hf O O O O Hf O O Hf Hf O Hf O O O Hf O Hf O O O O O Hf O Hf O O O Hf O O Hf O O Hf Hf O O Hf O O O O Hf Hf O O O O Hf O Hf O O Hf O O O Hf O O O Hf O Hf O O Hf Cs O Dy O O O Dy Dy Dy Dy O O O Dy O Cs O O", "tags": "111000111110010001101110010110011100010110000011001010110000011100100001212122111212211222111112212121112212111121222211221111222212112222221121111111111111111111", "positions_angstrom": [[4.032, 9.307, 11.232], [4.295, 4.829, 11.494], [6.665, 7.029, 9.329], [1.159, 3.825, 6.176], [6.919, 7.622, 6.192], [6.469, 1.469, 6.413], [10.317, 4.207, 10.118], [7.326, 4.39, 10.915], [8.528, 1.779, 13.166], [7.126, 9.958, 13.635], [6.056, 7.81, 10.63], [8.874, 3.632, 6.502], [10.361, 4.846, 8.677], [8.392, 4.352, 12.099], [3.841, 4.795, 5.98], [1.033, 4.197, 7.763], [7.846, 0.888, 7.091], [7.125, 1.302, 10.003], [4.258, 0.147, 10.094], [4.77, 3.497, 5.581], [9.495, 2.905, 16.556], [10.097, 0.974, 10.454], [2.804, 4.849, 16.107], [8.081, 8.376, 7.076], [1.217, 0.791, 8.413], [8.202, 5.498, 14.707], [1.856, 8.238, 7.594], [4.854, 7.866, 11.71], [0.494, 10.475, 9.648], [8.982, 2.022, 6.795], [10.392, 9.069, 9.045], [4.017, 4.113, 10.039], [4.016, 6.488, 11.505], [9.584, 6.476, 16.623], [2.26, 1.358, 7.31], [3.602, 4.779, 7.579], [3.718, 9.927, 8.803], [7.299, 0.82, 12.782], [2.317, 4.683, 5.388], [7.381, 2.897, 10.204], [2.548, 10.233, 11.819], [7.567, 8.204, 8.635], [1.594, 2.268, 6.161], [10.159, 4.002, 5.55], [4.715, 6.122, 5.658], [6.066, 3.047, 6.464], [1.447, 9.692, 10.806], [5.524, 1.022, 9.826], [0.318, 7.854, 8.069], [0.245, 6.421, 8.843], [5.21, 8.221, 13.219], [8.157, 9.908, 6.534], [6.464, 8.3, 15.503], [4.162, 3.597, 8.521], [7.514, 0.345, 11.23], [9.734, 5.623, 15.239], [7.372, 3.883, 5.94], [3.384, 2.216, 8.122], [7.768, 0.681, 8.676], [3.17, 9.232, 7.427], [5.41, 7.195, 6.668], [5.905, 4.623, 11.71], [7.421, 5.698, 9.896], [5.847, 9.262, 14.397], [5.585, 6.609, 8.183], [2.811, 0.039, 6.534], [3.468, 4.156, 12.66], [9.612, 7.793, 6.948], [8.996, 4.578, 7.824], [4.389, 8.449, 6.736], [5.712, 3.369, 8.036], [5.971, 1.745, 12.885], [4.325, 0.111, 24.0], [4.8, 9.479, 17.459], [5.797, 0.112, 22.615], [4.38, 3.801, 16.404], [3.032, 8.868, 24.372], [8.317, 7.11, 22.421], [1.802, 6.985, 18.516], [4.943, 10.336, 19.97], [0.494, 1.732, 18.692], [8.32, 3.611, 22.422], [9.673, 8.676, 20.476], [4.325, 3.612, 24.003], [6.909, 5.364, 22.907], [7.262, 7.182, 18.579], [2.857, 7.021, 20.11], [5.792, 7.112, 22.613], [0.226, 1.861, 24.423], [0.225, 8.863, 24.426], [5.937, 1.673, 19.32], [9.511, 5.44, 19.836], [8.451, 3.638, 20.183], [6.764, 3.6, 19.042], [1.814, 5.37, 20.801], [3.072, 0.112, 22.415], [5.473, 8.86, 24.428], [2.263, 8.898, 20.668], [9.577, 3.611, 24.004], [0.036, 1.691, 16.674], [1.658, 5.366, 22.901], [1.732, 1.761, 20.707], [2.45, 0.592, 18.268], [4.8, 7.364, 19.568], [1.662, 1.863, 22.9], [0.541, 7.115, 22.61], [10.361, 4.168, 15.789], [6.912, 1.862, 22.908], [4.228, 2.168, 20.213], [9.637, 2.003, 20.273], [5.972, 8.946, 18.957], [8.514, 7.178, 20.377], [5.797, 3.612, 22.616], [7.086, 5.448, 20.79], [1.661, 8.864, 22.899], [0.546, 0.113, 22.61], [0.224, 5.363, 24.426], [5.47, 5.363, 24.429], [7.212, 1.844, 20.837], [2.795, 3.592, 20.302], [9.575, 7.112, 24.003], [8.323, 0.106, 22.423], [5.701, 5.277, 17.141], [7.27, 0.11, 18.784], [9.47, 3.401, 18.147], [8.755, 10.502, 20.243], [3.07, 3.614, 22.419], [9.58, 0.109, 24.002], [8.283, 5.364, 24.377], [8.286, 1.864, 24.378], [3.033, 0.217, 20.257], [3.03, 5.368, 24.372], [2.506, 10.437, 13.339], [7.13, 8.804, 20.75], [6.91, 8.862, 22.906], [3.065, 7.121, 22.417], [0.544, 3.614, 22.611], [3.033, 1.865, 24.372], [4.322, 7.114, 24.001], [5.474, 1.862, 24.429], [3.887, 0.566, 16.74], [10.139, 10.493, 18.818], [8.283, 8.861, 24.379], [5.846, 5.541, 19.159], [0.58, 9.142, 16.441], [4.786, 10.405, 14.872], [0.538, 5.32, 18.185], [3.25, 1.027, 11.03], [5.221, 3.654, 14.694], [1.691, 3.502, 18.647], [7.268, 3.512, 13.997], [10.082, 2.727, 11.738], [1.799, 4.437, 14.242], [3.847, 1.933, 13.54], [4.042, 4.944, 19.535], [5.01, 2.013, 17.47], [0.312, 6.071, 14.145], [7.254, 6.616, 16.39], [1.195, 2.787, 13.082], [9.51, 7.426, 11.815], [8.079, 2.83, 15.866], [3.205, 2.13, 15.57]]}, "notes_on_the_results": {"known_limit": "Where our DFT code holds a lanthanide's 4f shell in the core, it uses pslibrary's PAW files with an added f projector. That projector was set by agreement with VASP, so a repeat in VASP isn't wholly independent. "}, "run_times": ["melt and quench of 2 cells with the learned potential PET-MAD, 64 runs (162 atoms): 1,912 to 5,877 s each on 4 vCPUs (AMD EPYC, Intel Xeon).", "r²SCAN relaxation in our DFT code, 126 runs (162 atoms): 134 to 1,678 s each on 16 vCPUs (AMD EPYC, Intel Xeon).", "HSE06 single point in our DFT code, 4 runs (162 atoms): 499 to 772 s each on 16 vCPUs (AMD EPYC)."]}